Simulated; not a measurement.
{"formula": "C10H15Cl2CrO", "space_group": "P-1", "property": "electric field gradients and quadrupole couplings", "method": {"name": "r²SCAN+rVV10", "program": "dft", "known_error": "In our tests on 74 crystals, none a known magnet or with a U, 83 quadrupole couplings lay typically 10% from the measured ones, but small ones can be far off, and in four salts with nearly degenerate d orbitals Fe's Mössbauer splittings were mostly 1.6 to 3 times too large."}, "notes": ["The gradients are for atoms at rest. Vzz is the tensor's principal value of largest size. A coupling is the size of eQVzz/h, for the isotope's tabulated quadrupole moment Q (Stone, IAEA, INDC(NDS)-0833, 2021). A site's number counts its element's sites in the structure's order.", "The gradients are those of the magnetic state, whose order, uneven filling of the orbitals or slight distortion can give a site a gradient or an asymmetry that the structure's symmetry forbids. Where it makes a site's atoms differ, the largest is given. An NQR line leaves out the hyperfine field of that order, which would split it.", "Our tests had no ²H. Where water or a CH₃, NH₃ or NH₄ group turns, a measured coupling is an average, and can be far smaller.", "The remaining notes are on the crystal's structure and ground state.", "Without a U, the gap in r²SCAN+rVV10 of a compound with moments on an open d shell can be several times too narrow.", "r²SCAN+rVV10 can choose the wrong magnetic order, or give one to a crystal that really has none."], "caution": "Some of these results are doubtful; see the notes after them.", "structure": {"cell": {"a": 6.283, "b": 8.439, "c": 10.81, "alpha": 84.91, "beta": 85.94, "gamma": 87.89}, "sites": [["Cr", "2i", 0.0388, 0.2308, 0.2075], ["H", "2i", 0.2103, 0.0287, 0.5074], ["H", "2i", 0.2191, 0.7815, 0.4563], ["H", "2i", 0.1353, 0.1242, 0.86], ["H", "2i", 0.1873, 0.4179, 0.6986], ["H", "2i", 0.1431, 0.1381, 0.6376], ["H", "2i", 0.1689, 0.586, 0.5215], ["H", "2i", 0.2253, 0.0054, 0.9904], ["H", "2i", 0.2221, 0.4065, 0.8604], ["H", "2i", 0.2405, 0.5571, 0.0218], ["H", "2i", 0.2347, 0.7559, 0.0622], ["H", "2i", 0.4131, 0.0968, 0.5926], ["H", "2i", 0.4335, 0.6501, 0.4981], ["H", "2i", 0.4111, 0.0917, 0.8763], ["H", "2i", 0.4469, 0.4203, 0.7518], ["H", "2i", 0.4792, 0.6632, 0.0136], ["C", "2i", 0.2545, 0.8993, 0.6848], ["C", "2i", 0.2531, 0.0481, 0.6007], ["C", "2i", 0.2618, 0.7427, 0.6519], ["C", "2i", 0.2582, 0.894, 0.8189], ["C", "2i", 0.269, 0.6373, 0.7649], ["C", "2i", 0.2693, 0.6879, 0.525], ["C", "2i", 0.2557, 0.0359, 0.8909], ["C", "2i", 0.2805, 0.4606, 0.7696], ["C", "2i", 0.2831, 0.7322, 0.8664], ["C", "2i", 0.3088, 0.6738, 0.9983], ["O", "2i", 0.1279, 0.2944, 0.0734], ["Cl", "2i", 0.2038, 0.365, 0.3383], ["Cl", "2i", 0.2173, 0.0009, 0.2512]], "relaxed_in": "r²SCAN+rVV10", "starting_structure": "a measured one from the Crystallography Open Database"}, "values": {"sites": {"Cr": {"Vzz_1e21_V_per_m2": 2.89, "asymmetry": 0.93, "isotope": "53Cr", "quadrupole_coupling_size_MHz": 10.5, "highest_NQR_line_MHz": 5.95}, "H1": {"Vzz_1e21_V_per_m2": 2.78, "asymmetry": 0.03, "isotope": "2H", "quadrupole_coupling_size_MHz": 0.192, "highest_NQR_line_MHz": 0.145}, "H2": {"Vzz_1e21_V_per_m2": 2.78, "asymmetry": 0.03, "isotope": "2H", "quadrupole_coupling_size_MHz": 0.192, "highest_NQR_line_MHz": 0.146}, "H3": {"Vzz_1e21_V_per_m2": 2.8, "asymmetry": 0.03, "isotope": "2H", "quadrupole_coupling_size_MHz": 0.194, "highest_NQR_line_MHz": 0.147}, "H4": {"Vzz_1e21_V_per_m2": 2.79, "asymmetry": 0.04, "isotope": "2H", "quadrupole_coupling_size_MHz": 0.193, "highest_NQR_line_MHz": 0.147}, "H5": {"Vzz_1e21_V_per_m2": 2.81, "asymmetry": 0.03, "isotope": "2H", "quadrupole_coupling_size_MHz": 0.194, "highest_NQR_line_MHz": 0.147}, "H6": {"Vzz_1e21_V_per_m2": 2.79, "asymmetry": 0.03, "isotope": "2H", "quadrupole_coupling_size_MHz": 0.193, "highest_NQR_line_MHz": 0.146}, "H7": {"Vzz_1e21_V_per_m2": 2.79, "asymmetry": 0.04, "isotope": "2H", "quadrupole_coupling_size_MHz": 0.192, "highest_NQR_line_MHz": 0.146}, "H8": {"Vzz_1e21_V_per_m2": 2.75, "asymmetry": 0.04, "isotope": "2H", "quadrupole_coupling_size_MHz": 0.19, "highest_NQR_line_MHz": 0.144}, "H9": {"Vzz_1e21_V_per_m2": 2.76, "asymmetry": 0.04, "isotope": "2H", "quadrupole_coupling_size_MHz": 0.19, "highest_NQR_line_MHz": 0.145}, "H10": {"Vzz_1e21_V_per_m2": 2.78, "asymmetry": 0.04, "isotope": "2H", "quadrupole_coupling_size_MHz": 0.192, "highest_NQR_line_MHz": 0.146}, "H11": {"Vzz_1e21_V_per_m2": 2.77, "asymmetry": 0.02, "isotope": "2H", "quadrupole_coupling_size_MHz": 0.192, "highest_NQR_line_MHz": 0.145}, "H12": {"Vzz_1e21_V_per_m2": 2.75, "asymmetry": 0.02, "isotope": "2H", "quadrupole_coupling_size_MHz": 0.19, "highest_NQR_line_MHz": 0.144}, "H13": {"Vzz_1e21_V_per_m2": 2.76, "asymmetry": 0.02, "isotope": "2H", "quadrupole_coupling_size_MHz": 0.19, "highest_NQR_line_MHz": 0.144}, "H14": {"Vzz_1e21_V_per_m2": 2.73, "asymmetry": 0.02, "isotope": "2H", "quadrupole_coupling_size_MHz": 0.189, "highest_NQR_line_MHz": 0.142}, "H15": {"Vzz_1e21_V_per_m2": 2.76, "asymmetry": 0.02, "isotope": "2H", "quadrupole_coupling_size_MHz": 0.191, "highest_NQR_line_MHz": 0.144}, "C1": {"Vzz_1e21_V_per_m2": 2.94, "asymmetry": 0.2}, "C2": {"Vzz_1e21_V_per_m2": 1.01, "asymmetry": 0.41}, "C3": {"Vzz_1e21_V_per_m2": 3.02, "asymmetry": 0.2}, "C4": {"Vzz_1e21_V_per_m2": 3.05, "asymmetry": 0.12}, "C5": {"Vzz_1e21_V_per_m2": 2.91, "asymmetry": 0.09}, "C6": {"Vzz_1e21_V_per_m2": 1.02, "asymmetry": 0.5}, "C7": {"Vzz_1e21_V_per_m2": 1.03, "asymmetry": 0.32}, "C8": {"Vzz_1e21_V_per_m2": 1.01, "asymmetry": 0.37}, "C9": {"Vzz_1e21_V_per_m2": 2.98, "asymmetry": 0.12}, "C10": {"Vzz_1e21_V_per_m2": 1.03, "asymmetry": 0.36}, "O": {"Vzz_1e21_V_per_m2": -5.73, "asymmetry": 0.2, "isotope": "17O", "quadrupole_coupling_size_MHz": 3.55, "highest_NQR_line_MHz": 1.06}, "Cl1": {"Vzz_1e21_V_per_m2": 15.5, "asymmetry": 0.18, "Vzz_axis": "towards a neighbouring Cr", "isotope": "35Cl", "quadrupole_coupling_size_MHz": 30.6, "highest_NQR_line_MHz": 15.4}, "Cl2": {"Vzz_1e21_V_per_m2": 15.4, "asymmetry": 0.2, "Vzz_axis": "towards a neighbouring Cr", "isotope": "35Cl", "quadrupole_coupling_size_MHz": 30.5, "highest_NQR_line_MHz": 15.3}}}, "ground_state": {"method": "r²SCAN+rVV10", "program": "dft", "energy_above_hull_meV_per_atom": 129, "magnetic_order": "ferromagnetic", "kind_of_order_is_decided_in_this_method": false}, "notes_on_the_results": {"notes": ["By Löwdin's projections, Cl1's p orbital along the axis of Vzz holds 1.65 electrons, and the two across it 1.91 each on average; Cl2's p orbital along the axis of Vzz holds 1.65 electrons, and the two across it 1.91 each on average. These counts move charge from anions to cations, so they compare only between sites with like neighbours, and to about 0.03 electron. In our tests such counts followed large changes of a gradient, but not always those of about 10%.", "Where the asymmetry is near 1, Vzz's sign and axis say little.", "The remaining notes are on the crystal's structure and ground state.", "Its volume ends 6% smaller than in the measured structure from which it began. The calculation leaves out thermal and zero-point expansion.", "The magnetic order is undecided, since the lowest states are too close to rank with confidence.", "The gap depends on the order: in r²SCAN+rVV10 and on the same k-points, another state, with opposed spins and no net moment, has a gap that is 0.06 eV wider."]}, "run_times": {"this_property": ["r²SCAN+rVV10 single point with electric field gradients (58 atoms, 72 k-points, spin-polarised): 90 s on 16 vCPUs (AMD EPYC).", "r²SCAN+rVV10 single point (58 atoms, 72 k-points, spin-polarised): 1.9 min on 16 vCPUs (AMD EPYC).", "Together these used 55 vCPU-minutes."]}}